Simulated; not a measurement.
{"formula": "CoAuAl2", "space_group": "P4/mmm", "property": "Bader charges", "method": {"name": "r²SCAN, with Bader's analysis of the density", "program": "our DFT code", "known_error": "In our tests on over 100 crystals, our DFT code's and VASP's mean charges of an element differed by 0.01 e in the median, and by about 0.3 e at most, in perchlorates, where our DFT code's match a calculation with all the electrons."}, "notes": ["A Bader charge is not an oxidation state: in a salt it's usually smaller, and in an alloy it also counts how the atoms share the space.", "Our own script averages the atoms' charges, and gives any maximum of the density on a bond between two like atoms of a non-metal or metalloid to those atoms.", "Electrons between the atoms, as in an electride, count as an atom's unless the density has a maximum there.", "The values leave out spin–orbit coupling.", "The remaining notes are on the crystal's structure and ground state.", "r²SCAN puts the magnetic metals Cr, Fe and Co too low in energy beside many of their compounds, so one that has been made can seem unstable, most of all where that element is among its competing phases.", "r²SCAN can give a metal moments that are too large, or that the real one lacks, and can choose the wrong order."], "values": {"mean_charges_e": {"Co": -1.83, "Au": -1.8, "Al": 1.82}, "mean_basin_volumes_Å3": {"Co": 18.5, "Au": 23.7, "Al": 6.3}}, "structure": {"cell": {"a": 3.023, "c": 6.007}, "sites": [["Co", "1a", 0, 0, 0], ["Au", "1b", 0, 0, 0.5], ["Al", "2h", 0.5, 0.5, 0.2192]], "relaxed_in": "r²SCAN", "starting_structure": "a calculated one from the Alexandria database"}, "ground_state": {"method": "r²SCAN", "program": "our DFT code", "energy_above_hull_meV_per_atom": 60, "magnetic_order": "antiferromagnetic"}, "notes_on_the_results": {"notes": ["The remaining notes are on the crystal's structure and ground state.", "The crystal's relaxation began in space group Pmma with 8 atoms in the primitive cell, and ended within 0.03 Å of the higher symmetry of space group P4/mmm."]}, "run_times": {"this_property": ["Our DFT code, r²SCAN single point with Bader charges (16 atoms, 392 k-points, spin-polarised): 71 s on 16 vCPUs (Intel Xeon)."]}}